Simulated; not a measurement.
{"formula": "FeCoAlSi", "space_group": "Pmmm", "property": "orbital make-up of the electronic states", "method": {"name": "r²SCAN, with Löwdin's projections of the states", "program": "our DFT code", "known_error": "In our tests on 61 crystals, our DFT code and VASP agreed within 0.05 eV on a centre and 1 point on a share nine times in ten, but another choice of orbitals often changes a share by 10 to 60% of itself, and typically moves a centre by 0.1 eV, or by 0.3 for an early metal's d and 0.7 for a metal's p."}, "notes": ["Our DFT code projects the states on free atoms' orbitals, made orthogonal by Löwdin's method, and our own script averages over energy, so counts and shares are approximate.", "A shell's centre is the mean energy of the middle 80% of its filled states, over all its element's atoms, and its marks are the means around their 10% and 90% points. Its count includes its share of the bonds, so a formally empty shell has one too.", "Energies are from the Fermi level, and states are counted down to −12 eV, or −17 for Al 3p and Si 3p. A shell may have gaps between its marks, so its centre is a mean and needn't be a level. Weight in a distant band can pull a mark far out, and the centre too.", "Densities of states are of both spins, and are converged to about 5%, except beside narrow peaks and in dips. Those at the Fermi level are averaged over about 0.1 eV, so beside a steep edge they take in its tail.", "The rest of the states lies in shells that aren't named, such as most elements' outer s, or in no orbital, as between the atoms. Most metals' empty p shells aren't projected on, so their neighbours' counts and shares take in part of that weight.", "The remaining notes are on the crystal's structure and ground state.", "r²SCAN puts the magnetic metals Cr, Fe and Co too low in energy beside many of their compounds, so one that has been made can seem unstable, most of all where that element is among its competing phases."], "caution": "The crystal's structure or ground state is in some doubt; see the notes after the results.", "values": {"filled_shells": {"Fe 3d": {"electrons_per_atom": 7.2, "centre_eV": -2.15, "lower_mark_eV": -4.9, "upper_mark_eV": -1.0}, "Co 3d": {"electrons_per_atom": 8.1, "centre_eV": -2.53, "lower_mark_eV": -4.9, "upper_mark_eV": -1.3}, "Al 3p": {"electrons_per_atom": 2.3, "centre_eV": -5.25, "lower_mark_eV": -10.5, "upper_mark_eV": -1.9}, "Si 3p": {"electrons_per_atom": 2.8, "centre_eV": -5.5, "lower_mark_eV": -9.0, "upper_mark_eV": -2.4}}, "states_at_the_fermi_level_per_eV_per_atom": 0.13, "mean_states_per_eV_per_atom_in_ranges_from_the_fermi_level": {"−1.5 to 0 eV": 0.67, "−0.3 to 0 eV": 0.14, "0 to 0.3 eV": 0.24, "0 to 1.5 eV": 0.53}, "shares_at_the_fermi_level_percent": {"Fe 3d": 39, "Co 3d": 30, "Si 3p": 9, "Al 3p": 8, "the rest": 14}, "states_at_the_fermi_level_per_eV_per_atom_of_its_element": {"Fe 3d": 0.21, "Co 3d": 0.16, "Al 3p": 0.044, "Si 3p": 0.05}}, "structure": {"cell": {"a": 2.809, "b": 3.881, "c": 3.913}, "sites": [["Fe", "1a", 0, 0, 0], ["Co", "1g", 0, 0.5, 0.5], ["Al", "1d", 0.5, 0, 0.5], ["Si", "1f", 0.5, 0.5, 0]], "relaxed_in": "r²SCAN", "starting_structure": "a calculated one from the Alexandria database"}, "ground_state": {"method": "r²SCAN", "program": "our DFT code", "energy_above_hull_meV_per_atom": 22, "magnetic_order": "ferromagnetic", "kind_of_order_is_decided_in_this_method": false}, "notes_on_the_results": {"notes": ["Within 1.5 eV of the Fermi level the density of states, per eV and atom and averaged over about 0.1 eV, is highest (1.53) at the lower end of that range. Within 1.5 eV of the Fermi level it is lowest (0.13) at −0.05 eV.", "The remaining notes are on the crystal's structure and ground state.", "The magnetic order is undecided, since the lowest states are too close to rank with confidence. DFT often gives a metal weak moments that the real one lacks, so this one's may not be real."]}, "run_times": {"this_property": ["Our DFT code, r²SCAN single point with density of states (4 atoms, 1,053 k-points, 6,647-point k-mesh for the density of states, spin-polarised): 19 s on 16 vCPUs (AMD EPYC)."]}}